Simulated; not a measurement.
{"formula": "Lu2SiO5", "space_group": "P2_1/c", "property": "point defect", "of": {"defect": "As on Si's site"}, "method": {"name": "r²SCAN supercell at one k-point, searched from several starting structures in PBEsol, relaxed in VASP, given its energies by single points in our DFT code, corrected for its size, and set against HSE06's band edges", "program": "VASP 6.6.1 for the supercells' structures, with our DFT code for their energies, our DFT code for the band edges and the permittivity, and pydefect 0.10.1 for the correction", "known_error": "Twenty donors' levels were 0.15 eV from measured ones on average, but the seven deeper than 0.1 eV were 0.4 off and the worst 1.4; formation energies were 0.5 eV off for Schottky and Frenkel pairs, nearly all in halides, and a like calculation of neutral oxygen vacancies was 0.8 eV off. All those tests but the oxygen vacancies' had VASP's energies for the supercells, and not our DFT code's. The cells weren't relaxed again in our DFT code, which would usually change the energies only slightly. A capture's relaxation and emission peak are more sensitive to that."}, "notes": ["Charges from +1 to −1 were calculated, in a supercell of 128 atoms whose images lie 12.1 Å apart. There, at one mean-value k-point, away from Γ, VASP relaxed eleven defect structures with PBEsol, and then, with r²SCAN, the best at each charge that the defect held. A relaxation stops, often at its first step in the second functional, once it is predicted to gain under 4 meV more in the first or 8 meV in the second, and that gain is counted. One that runs out of steps may have up to 50 meV left. The size correction (after Kumagai and Oba) uses a static permittivity of 10.6 to 12.7 by axis.", "The remaining notes are on the crystal's structure and ground state.", "A real form can lie above another if it is made at high pressure or temperature. DFT can also misrank two forms, as r²SCAN puts rutile above anatase, and hcp Co above bcc.", "The gap in r²SCAN is typically 20 to 30% too narrow, by our tests."], "caution": "Some of these results are doubtful; see the notes after them.", "values": {"host_band_gap_eV": 6.35, "stable_charges": [1, -1], "transition_levels": [{"charges": "+1/-1", "above_valence_band_eV": 3.71, "below_conduction_band_eV": 2.64}], "formation_energy_with_fermi_level_at_valence_band_top_eV": {"+1": -2.49, "0": 1.62, "-1": 4.93}, "formation_energy_with_fermi_level_in_mid_gap_eV": 0.68, "growth_for_these_energies": {"favours_the_defect": "most", "chemical_potentials_from_elements_at_0_K_eV": {"As": 0.0, "Si": -4.91}, "in_equilibrium_with": ["the phases into which the crystal would decompose, in its place", "elemental As", "solid Lu₂O₃ from the Materials Project", "solid Lu₆Si₄O₁₇ (structure by analogy)", "solid LuAsO₄ from the Materials Project"]}, "capture_of_a_carrier": {"charge_before": -1, "captures": "hole", "zero_phonon_line_eV": 3.31, "relaxation_energy_eV": 1.54, "mean_phonon_energy_meV": 50, "huang_rhys_factor": 30.8, "classical_barrier_to_nonradiative_capture_eV": 0.51, "emission_peak_if_radiative_eV": 1.77, "emission_width_at_300_K_eV": 0.76}}, "structure": {"cell": {"a": 9.044, "b": 6.636, "c": 6.609, "beta": 101.55}, "sites": [["Lu", "4e", 0.0328, 0.1187, 0.2296], ["Lu", "4e", 0.3557, 0.141, 0.0082], ["Si", "4e", 0.2978, 0.5966, 0.0002], ["O", "4e", 0.1081, 0.1216, 0.925], ["O", "4e", 0.1152, 0.6455, 0.9769], ["O", "4e", 0.2884, 0.0599, 0.3023], ["O", "4e", 0.3565, 0.0632, 0.6842], ["O", "4e", 0.3993, 0.704, 0.5031]], "relaxed_in": "r²SCAN", "starting_structure": "a measured one from the Crystallography Open Database"}, "ground_state": {"method": "r²SCAN", "program": "our DFT code", "energy_above_hull_meV_per_atom": 19, "magnetic_order": "none"}, "notes_on_the_results": {"notes": ["Aligned by the mean electrostatic potential, HSE06's valence-band top lies 0.83 eV below r²SCAN's, and its conduction-band bottom 0.29 eV above r²SCAN's, whose gap is 5.22 eV with the supercell's settings. Unless it is said below, a deep level stays put while those edges move, so its depth changes by that edge's shift.", "The formation energies and levels are from single points in our DFT code with r²SCAN, at the same k-point, on the structures that VASP relaxed: the perfect cell's and the defect's at charges of +1, 0 and −1. The elements' energies are our DFT code's too, as the chemical potentials are. The structures, the spins, the orbitals that decide which states count and the relaxation that follows a capture are VASP's. So are r²SCAN's own gap and band edges above, and the energy by which the perfect crystal traps a carrier, which therefore compares only roughly with the energies here.", "The level (+1/−1) takes more than one electron at once (negative U), and there the charge 0 lies 0.40 eV higher.", "At a charge of +1, it has 4 O at 1.66 to 1.71 Å, where Si had 4 O at 1.61 to 1.66 Å. At a charge of −1, it has 3 O at 1.77 to 1.89 Å, where Si had 4 O at 1.61 to 1.66 Å (of which 1 O is now 2.39 Å away), and lies 0.5 Å off the site, and 2 O atoms have moved 0.6 to 0.7 Å off their sites.", "These energies put the crystal 8 meV per atom above its competing phases of other formulas, which is within the functional's error, so it is taken as level with them, which narrows the chemical potentials' range or fixes them.", "At a charge of −1 the defect can capture a hole from the valence-band top, which frees 3.31 eV. The atoms then move, by 3.9 amu^½ Å in mass-weighted distance, and give 1.54 eV to phonons, so the emission peaks at 1.77 eV. Of that relaxation, 0.33 eV is the correction for the cell's size, mostly for the ions' polarisation beyond it. The motion and its forces are only those within the cell. By the forces that set off that motion, the phonons' mean energy is 50 meV, and so the Huang–Rhys factor is 31. That makes the band 0.65 eV wide at half its height in the cold, and 0.76 eV at 300 K. The two states' parabolas cross 0.51 eV up, which is the classical barrier to capture without light. Any error in HSE06's gap passes into these energies. This capture is at the level (0/−1), 3.31 eV above the valence-band top and 3.04 eV below the conduction-band bottom. That isn't among the levels above, since the state at a charge of 0 misses being stable by 0.40 eV where it comes nearest. In that state, with one unpaired electron and 89% of the atoms' spin on one As and three O, it has 4 O at 1.75 to 1.92 Å, where Si had 4 O at 1.61 to 1.66 Å, and lies 0.3 Å off the site. Stiff modes rule the phonons' mean energy, so the Huang–Rhys factor is a lower bound. The hole is taken from its band's edge, though by this method it first traps itself in this crystal, by 0.69 eV, which would lower the zero-phonon line by as much. In our tests in GaN, this method's emission peaks were 0.15 to 0.9 eV too low.", "O₂ is taken as no richer than at 1000 K and 1 bar, and all else is at 0 K. With the Fermi level less than 2.49 eV above the valence-band top, or less than 1.42 eV below the conduction-band bottom, its energy is below zero, so it would form until it had pushed the Fermi level back.", "Only the nearest neighbours are listed, so longer bonds may be left out. HSE06 often makes so wide a gap too narrow, by a few tenths of an eV or, in the widest, by over 2 eV, so levels may lie further from one edge or both than is given, and one just inside the true gap may be missed. The edges' error also passes into the formation energies of charged states, and of those with a shallow or localised carrier.", "The remaining notes are on the crystal's structure and ground state.", "The crystal lies 19 meV per atom above another structure of this formula, a measured one (COD 2300211) in space group C2/c."]}, "run_times": {"this_property": ["Our DFT code, r²SCAN single point (32 atoms, 24 k-points): 24 s on 4 vCPUs (AMD EPYC).", "Our DFT code, HSE06 single point with band energies (32 atoms, 18 k-points, bands at 2 k-points): 2.9 min on 16 vCPUs (AMD EPYC).", "Our DFT code, r²SCAN single point with band energies (32 atoms, 54 k-points, bands at 4 k-points): 13 s on 16 vCPUs (AMD EPYC).", "Our DFT code, r²SCAN DFPT Γ-point phonons, permittivity and Born charges with their ground state (32 atoms, 24 k-points, further k-points of its own for the field's response): 2.2 min on 16 vCPUs (AMD EPYC).", "pydefect, finite-size charge corrections, 11 runs: 2 to 3 s each on 4 vCPUs, summing to 24 s.", "Our DFT code, r²SCAN single point, 4 runs (128 atoms, 1 k-point): from 99 s to 6.8 min (spin-polarised) on 4 vCPUs (Intel Xeon), summing to 15 min.", "Its runs, timed or not, include those on the perfect crystal, and any on an element, but not those behind its hull of competing phases."]}}